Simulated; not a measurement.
{"formula": "Sc2CuAg", "space_group": "Fm-3m", "property": "Bader charges", "method": {"name": "r²SCAN, with Bader's analysis of the density", "program": "our DFT code", "known_error": "In our tests on over 100 crystals, our DFT code's and VASP's mean charges of an element differed by 0.01 e in the median, and by about 0.3 e at most, in perchlorates, where our DFT code's match a calculation with all the electrons."}, "notes": ["A Bader charge is not an oxidation state: in a salt it's usually smaller, and in an alloy it also counts how the atoms share the space.", "Our own script averages the atoms' charges, and gives any maximum of the density on a bond between two like atoms of a non-metal or metalloid to those atoms.", "Electrons between the atoms, as in an electride, count as an atom's unless the density has a maximum there."], "caution": "The crystal's structure or ground state is in some doubt; see the notes after the results.", "values": {"mean_charges_e": {"Sc": 1.52, "Cu": -1.4, "Ag": -1.65}, "mean_basin_volumes_Å3": {"Sc": 11.9, "Cu": 23.2, "Ag": 27.1}}, "structure": {"cell": {"a": 6.666}, "sites": [["Sc", "8c", 0.25, 0.25, 0.25], ["Cu", "4a", 0, 0, 0], ["Ag", "4b", 0.5, 0.5, 0.5]], "relaxed_in": "r²SCAN", "starting_structure": "a calculated one from the Alexandria database"}, "ground_state": {"method": "r²SCAN", "program": "our DFT code", "energy_above_hull_meV_per_atom": 25, "magnetic_order": "none"}, "notes_on_the_results": {"notes": ["The remaining notes are on the crystal's structure and ground state.", "Another structure of this formula, one from Alexandria in space group P4/mmm, lies 24 meV per atom below the crystal."]}, "run_times": {"this_property": ["Our DFT code, r²SCAN single point with Bader charges (4 atoms, 14×14×14 k-mesh): 19 s on 4 vCPUs (Intel Xeon)."]}}